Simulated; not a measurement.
{"formula": "Ta2BP", "space_group": "P6_3/mmc", "property": "electric field gradients and quadrupole couplings", "method": {"name": "r²SCAN", "program": "dft", "known_error": "In our tests on 74 crystals, 83 quadrupole couplings of various elements lay typically 10% from the measured ones, and within 25% four times in five, though small ones can be far off."}, "notes": ["The gradients are for atoms at rest. Vzz is the tensor's principal value of largest size. A coupling is the size of eQVzz/h, for the isotope's tabulated quadrupole moment Q (Stone, IAEA, INDC(NDS)-0833, 2021).", "Spin–orbit coupling is left out, which can move the gradients at and beside Ta. In our tests it moved some heavy elements' by next to nothing, and Bi's in Bi₂Se₃ by over half."], "caution": "Some of these results are doubtful; see the notes after them.", "structure": {"cell": {"a": 3.336, "c": 11.59}, "sites": [["Ta", "4f", "1/3", "2/3", 0.6045], ["B", "2a", 0, 0, 0], ["P", "2c", "1/3", "2/3", 0.25]], "relaxed_in": "r²SCAN", "starting_structure": "a calculated one from the Open Quantum Materials Database"}, "values": {"sites": {"Ta": {"Vzz_1e21_V_per_m2": -5.66, "asymmetry": 0.0, "isotope": "181Ta", "quadrupole_coupling_size_MHz": 434, "highest_NQR_line_MHz": 93.0}, "B": {"Vzz_1e21_V_per_m2": 0.21, "asymmetry": 0.0, "Vzz_axis": "along c", "isotope": "11B", "quadrupole_coupling_size_MHz": 0.203, "highest_NQR_line_MHz": 0.101}, "P": {"Vzz_1e21_V_per_m2": -0.6, "asymmetry": 0.0}}}, "ground_state": {"method": "r²SCAN", "program": "dft", "energy_above_hull_meV_per_atom": 22, "magnetic_order": "none"}, "notes_on_the_results": {"notes": ["By Löwdin's projections, B's p orbital along the axis of Vzz holds 0.94 electrons, and the two across it 0.93 each on average. These counts move charge from anions to cations, so they compare only between sites with like neighbours, and to about 0.03 electron. In our tests an imbalance of under 0.2 electron followed the gradient poorly.", "At Ta and P, a coarser mesh of k-points may change the gradient by up to a quarter, or by 0.04 × 10²¹ V/m² where it is small."]}, "run_times": {"this_property": ["r²SCAN single point with electric field gradients (8 atoms, 4,032 k-points): 7 s on 16 vCPUs (AMD EPYC).", "r²SCAN single point with electric field gradients (8 atoms, 2,166 k-points): 15 s on 4 vCPUs (AMD EPYC).", "r²SCAN single point (8 atoms, 1,125 k-points): 12 s on 4 vCPUs (AMD EPYC).", "Together these used 3.7 vCPU-minutes."]}}